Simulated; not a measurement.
{"formula": "LiEuPSe4", "space_group": "Ama2", "property": "relaxed structure and ground state", "method": {"name": "rev-vdW-DF2", "program": "VASP 6.6.1", "in_general": "The crystal is relaxed with density functional theory in VASP, a plane-wave PAW code, using rev-vdW-DF2, a nonlocal van der Waals functional, with spin. DFT starts from a learned potential's guess (PET-MAD or PET-OMat) where that lies near the starting structure, and from the starting structure too where the guess goes far. A few collinear magnetic orders are tried wherever a moment survives, and the relaxation keeps the starting symmetry unless such an order lowers it. All this is at 0 K, for perfectly ordered crystals, without zero-point energy, spin–orbit coupling or a Hubbard U. VASP gives the energies, forces and stresses, and our own optimiser moves the atoms and the cell, with the stress corrected for the finite cutoff.", "caveats": ["The ground state's runs didn't search the filling of the open d or f shell, so a state of lower energy, perhaps with a gap, may have been missed."]}, "caution": "Some of these results are doubtful; see the notes after them.", "structure": {"cell": {"a": 9.736, "b": 9.819, "c": 7.296}, "sites": [["Li", "4a", 0, 0, 0], ["Eu", "4a", 0, 0, 0.4725], ["P", "4b", 0.25, 0.2096, 0.9819], ["Se", "4b", 0.25, 0.0194, 0.1622], ["Se", "4b", 0.25, 0.3935, 0.165], ["Se", "8c", 0.0551, 0.2097, 0.813]], "relaxed_in": "rev-vdW-DF2", "starting_structure": "a calculated one from the Materials Project", "before_relaxation": {"space_group": "Ama2", "cell": {"a": 9.713, "b": 10.012, "c": 7.593}, "sites": [["Li", "4a", 0, 0, 0], ["Eu", "4a", 0, 0, 0.4746], ["P", "4b", 0.25, 0.2159, 0.9989], ["Se", "4b", 0.25, 0.0291, 0.1695], ["Se", "4b", 0.25, 0.3995, 0.1691], ["Se", "8c", 0.0569, 0.213, 0.8348]]}}, "values": {"volume_Å3_per_atom": 24.91, "density_g_per_cm3": 4.82, "formation_energy_eV_per_atom": -0.904, "band_gap_eV": 0.06, "least_direct_gap_eV": 0.07, "magnetic_order": "antiferromagnetic", "net_spin_moment_μB_per_formula_unit": 0.0, "largest_atomic_spin_moment_μB": 6.74}, "notes_on_the_results": {"notes": ["Relaxed LiEuPSe₄: space group Ama2, 14 atoms in the primitive cell, 24.91 Å³ per atom, 4.82 g/cm³", "Neighbours: Li has 4 Se (2 at 2.53 and 2 at 2.71 Å) and 1 Eu at 3.45 Å [LiSe₄, with angles of 89, 115, 119 and 128°]. Eu has 8 Se at 3.00 to 3.33 Å and 1 Li at 3.45 Å. P has 4 Se (1 at 2.25, 2 at 2.26 and 1 at 2.28 Å). Se1 has 1 P at 2.28 Å, 2 Li at 2.71 Å and 2 Eu at 3.33 Å. Se2 has 1 P at 2.25 Å and 2 Eu at 3.00 Å. Se3 has 1 P at 2.26 Å, 1 Li at 2.53 Å and 2 Eu at 3.13 and 3.27 Å.", "Formation energy: −0.904 eV per atom, from bcc Li (space group Im-3m), bcc Eu (space group Im-3m, antiferromagnetic in rev-vdW-DF2), black P (space group Cmce; measured enthalpies usually start from red P or else from white P, which lies higher) and trigonal Se (space group P3_121).", "Magnetism: undecided, since the lowest states are too close to rank with confidence. One has a net moment of 6.9 μB per formula unit, and the results here are for another, which is antiferromagnetic, with no net moment. Spins are opposed in all of the Eu–Eu pairs at 4.87 Å and in none at 6.12 Å. The spins form alternating (100) layers, 4.9 Å apart. The pairs that Se bridges at over 140° are Eu–Se–Eu at 6.12 Å (146°), all parallel. The moments within atomic spheres, whose radii are about 0.4 of each atom's shortest bond and so grow with it, are Eu ±6.74 μB.", "This is the lowest state found from nine collinear starts. On the structure relaxed from parallel spins, rougher runs with fewer k-points give the states these energies in meV per Eu, by the share of Eu–Eu pairs that are opposed: none at 4.87 Å and all at 6.12 Å, −6.0; this order (all at 4.87 Å and none at 6.12 Å), −5.8; half at 4.87 Å and all at 6.12 Å, −4.3; half at 4.87 Å and half at 6.12 Å, −4.1; parallel, 0. With the full k-points, and relaxed only where that promised a gain, this state lies 3.9 meV per Eu below parallel spins. Relaxing this order promised next to no gain, so its structure is the one to which the parallel start relaxed. The order that is lowest in the list has no final run to set against this one, so the pattern of the opposed spins is in doubt. The list leaves out further states, from −3.2 up.", "Band gap (rev-vdW-DF2): 0.06 eV, indirect, from a point near k = (0.43, 0.17, 0.25) to the zone-boundary point k = (0, 1, 0). The least direct gap is 0.07 eV, at the zone-boundary point k = (0, 1, 0). But rev-vdW-DF2 puts europium's filled 4f states too high, so the real gap may be much wider. Here k is in the reciprocal axes of the conventional cell."], "on_the_method": {"caveats": ["The least direct gap is 0.07 eV, at the zone-boundary point k = (0, 1, 0). But rev-vdW-DF2 puts europium's filled 4f states too high, so the real gap may be much wider.", "Relaxing this order promised next to no gain, so its structure is the one to which the parallel start relaxed. The order that is lowest in the list has no final run to set against this one, so the pattern of the opposed spins is in doubt."]}}, "run_times": {"this_calculation": ["VASP, rev-vdW-DF2 single point, 9 runs (14 atoms, spin-polarised): from 88 s (16 k-points, light settings) to 5.5 min (144 k-points) on 16 vCPUs (AMD EPYC), summing to 30 min.", "VASP, rev-vdW-DF2 single point, 7 runs (28 atoms, spin-polarised, light settings): from 5.7 min (48 k-points) to 12 min (50 k-points) on 32 vCPUs, summing to 58 min.", "The learned potential PET-OMat, finite-difference Hessian to precondition DFT's relaxation (14 atoms): 14 s on 4 vCPUs (Intel Xeon).", "VASP, rev-vdW-DF2 relaxation (14 atoms, 63 k-points, spin-polarised, 5 steps): 13 min on 16 vCPUs (AMD EPYC).", "VASP, rev-vdW-DF2 single point with band energies (14 atoms, 144 k-points, bands at 184 k-points, spin-polarised): 16 min on 16 vCPUs (AMD EPYC).", "Together these used 47 vCPU-hours."]}}